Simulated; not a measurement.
{"material": "amorphous Al₀.₉Zn₀.₁O₁.₄₅ on monolayer WS₂", "family": "amorphous insulators on monolayer channels", "design": {"channel": "WS2", "host": "Al", "guest": "Zn", "share": 0.1, "nitrogen": 0}, "what": "band alignment of amorphous Al₀.₉Zn₀.₁O₁.₄₅ and monolayer WS₂, as the mean of 11 stacks", "method": "A stack is periodic, with one perfect trigonal prismatic sheet of 12 formula units between the two faces of a film of the insulator. The film was melted and quenched alone by the learned potential PET-MAD, with every mass set to 25 u, and four hydrogens on each face, which extra anions balance (two H₂O in an oxide). Restraints kept it within 21 Å, the anions apart, and each hydrogen on an anion near its face. That potential, with D3's dispersion, laid the sheet on the film and set the stack's height. Then r²SCAN+rVV10 relaxed its atoms for up to about eight steps at Γ, and r²SCAN at one other k-point lined up the sheet and the film's middle by the potentials at their atoms. The insulator's edges are medians over 6 cells of the glass alone, which PET-MAD quenched and r²SCAN relaxed. They are from PBE0 with 1/ε∞ of exact exchange, in one snapshot of PET-MAD's zero-point and 300 K vibrations. The sheet is cut from the 2H crystal, as r²SCAN+rVV10 relaxes that. Its edges are the free sheet's in HSE06, each moved as spin–orbit coupling moves r²SCAN's. The code is our DFT code, but for the crystal, the spin–orbit shifts and the glass's ε∞, which are VASP's. VASP is version 6.6.1, in our patched build r9 for the channel, and our patched build r10 for the permittivity. Stacks and cells of the glass are tested by their structures, with limits of our own, and those that fail are left out of the means. A stack fails if its film flew apart in the melt, if its film is polarised, if it holds a molecule of N₂, or if it partly crystallised. A cell of the glass fails for either of the last two reasons, and also counts as partly crystallised if neighbouring cations' bond-order vectors q₆ overlap by over 0.5 on average. One with a bond between two anions is also run in r²SCAN on 2×2×2 k-points, and fails unless it has a gap of at least 0.5 eV there. Any that fail several tests are counted under only one. The method's own check against measurements was made without these tests. A film counts as polarised if its ions' formal charges, such as −2 for O, add up to a dipole of over 15 e Å, or if its potential varies by over 1 eV with depth. That potential is r²SCAN's at the atoms, less the bulk glass's, averaged over each of six layers 3 Å deep, and without the part that the two surfaces share in the median of this design's films. PET-MAD gives forces in two ways, as the gradient of its energy and by a quicker direct prediction, which needn't agree with it. The glass alone was quenched with the gradient. The stacks, and the glasses in the method's own check against measurements, were quenched with the direct forces. The optical permittivity is from r²SCAN in VASP.", "check_against_measurements": {"summary": "This method failed its check, against 20 barriers for holes by photoemission on MoS₂ and WS₂ of one or more layers. A change of insulator was 1.31 eV off (root mean square), where 0.5 was allowed and predicting no change gives 1.28. The values were 1.0 eV off, and the worst, one each of TiO₂ and ZnO, 2.5 eV. Three changes of channel on silica were 0.95 eV off, against 0.57. Six conduction edges by internal photoemission were from 0.4 eV too low to 1.4 eV too high. These figures are from before hydrogen was tethered to the anions in the melt. The channel's gap, which the barrier for electrons subtracts, is unchecked, as are the density, the permittivity and the bonds.", "properties": {}}, "caveats": ["A stack has a gap if r²SCAN gives it over 0.3 eV at its one k-point. The others are averaged in, and the mean is unsound if they are the majority.", "By our own rule, a cell is partly crystallised if its cations' strongest Bragg peak is over half a perfect crystal's. Glassy ones have 0.15 to 0.4 of it, and some lie between.", "The hybrid's gaps of these glasses can miss those of real films by about 2 eV either way. Silica's is 9.9 eV against a measured 8.9 (Afanas'ev and Stesmans, 2000).", "The quick quench leaves defects in some films, such as molecules of water, or silicon with under four anions."], "caution": "Some of these results are doubtful; see the notes after them.", "against_photoemission": "This very pair wasn't compared. In the check's Al₂O₃ on monolayer WS₂, the barrier for holes is 0.32 eV above one group's measured value. This design may miss by another amount.", "percent_of_stacks_with_a_gap": 100.0, "channel_gap_ev": 2.09, "values": {"electron_barrier_ev": 1.594, "hole_barrier_ev": 3.132, "insulator_gap_ev": 6.815, "density_g_cm3": 3.27, "optical_permittivity": 2.81}, "standard_errors_of_sampling": {"electron_barrier_ev": 0.153, "hole_barrier_ev": 0.159, "insulator_gap_ev": 0.092, "density_g_cm3": 0.028, "optical_permittivity": 0.016}, "standard_deviation_between_stacks_ev": 0.473, "with_the_glass_edges_from": {"r2scan": {"electron_barrier_ev": 0.743, "hole_barrier_ev": 1.264}, "hse06": {"electron_barrier_ev": 1.005, "hole_barrier_ev": 2.152}, "dielectric_dependent_pbe0_at_rest": {"electron_barrier_ev": 1.678, "hole_barrier_ev": 3.297}}, "tests_of_the_structures": {"stacks": {"calculated": 16, "passed": 11, "polarised": 5}, "cells_of_the_glass": {"calculated": 6, "passed": 6}}, "estimate_for_four_sheets": {"how": "No such stack was calculated. Four free sheets' edges are placed by the potentials at their outermost sheet's atoms, in the monolayer's line-up. They are from a 6×6 k-mesh, which can widen the gap by about 0.1 eV.", "electron_barrier_ev": 1.629, "hole_barrier_ev": 3.513, "channel_gap_ev": 1.674}, "definitions": "The barrier for holes is the channel's valence edge less the insulator's, and that for electrons is the insulator's conduction edge less the channel's. By our own rule, the glass's valence edge passes over one filled level for every 20 anions, which in oxides usually puts it 0.2 to 0.7 eV under the highest, and with nitrogen can put it further. Its conduction edge passes over up to as many empty levels that are spread over fewer than ten atoms.", "notes_on_the_results": {"caveats": ["The barriers rest on the dipoles of the film's faces, which the potential and the assumed amount of hydrogen set, and the standard errors leave that out. The potential feels no long-range field, and nothing keeps a film unpolarised. So a stack's barriers are for the film's middle, between faces whose own can differ by up to 1 eV in the stacks that count. An insulator that is grown on a sheet may meet it quite differently, and its screening of the sheet's gap isn't included."]}, "run_times": ["r²SCAN and HSE06 on the channel in our DFT code, 2 runs (3 to 12 atoms): 22 to 28 s each on 16 vCPUs (AMD EPYC, Intel Xeon).", "melt and quench of the film with PET-MAD, 16 runs (149 atoms): 845 to 3,243 s each on 4 vCPUs (AMD EPYC, Intel Xeon).", "relaxation of the sheet on the film with PET-MAD and D3, 16 runs (185 atoms): 452 to 925 s each on 4 vCPUs (AMD EPYC).", "r²SCAN+rVV10 relaxation of the stack in our DFT code, 16 runs (185 atoms): 41 to 260 s each on 16 vCPUs (AMD EPYC, Intel Xeon).", "melt, quench and vibrations of the glass with PET-MAD, on its energy's gradient, 6 runs (125 atoms): 4,056 to 4,345 s each on 4 vCPUs (AMD EPYC).", "r²SCAN relaxation of the glass in our DFT code, 6 runs (125 atoms): 143 to 353 s each on 16 vCPUs (AMD EPYC, Intel Xeon).", "levels of the glass in our DFT code, once with HSE06 and twice with dielectric-dependent PBE0, 6 runs (125 atoms): 136 to 232 s each on 16 vCPUs (AMD EPYC, Intel Xeon)."]}